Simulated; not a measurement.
{"formula": "YCoGa5", "space_group": "P4/mmm", "property": "orbital make-up of the electronic states", "method": {"name": "r²SCAN, with Löwdin's projections of the states", "program": "our DFT code", "known_error": "In our tests on 61 crystals, our DFT code and VASP agreed within 0.05 eV on a centre and 1 point on a share nine times in ten, but another choice of orbitals often changes a share by 10 to 60% of itself, and typically moves a centre by 0.1 eV, or by 0.3 for an early metal's d and 0.7 for a metal's p."}, "notes": ["Our DFT code projects the states on free atoms' orbitals, made orthogonal by Löwdin's method, and our own script averages over energy, so counts and shares are approximate.", "A shell's centre is the mean energy of the middle 80% of its filled states, over all its element's atoms, and its marks are the means around their 10% and 90% points. Its count includes its share of the bonds, so a formally empty shell has one too.", "Energies are from the Fermi level, and states are counted down to −12 eV, or −17 for Y 4d, Ga 4s and Ga 4p. A shell may have gaps between its marks, so its centre is a mean and needn't be a level. Weight in a distant band can pull a mark far out, and the centre too.", "Densities of states are of both spins, and are converged to about 5%, except beside narrow peaks and in dips. Those at the Fermi level are averaged over about 0.1 eV, so beside a steep edge they take in its tail.", "The rest of the states lies in shells that aren't named, such as most elements' outer s, or in no orbital, as between the atoms. Most metals' empty p shells aren't projected on, so their neighbours' counts and shares take in part of that weight.", "The d shell of Y is wide enough to take in part of the neighbours' states, so its weight in the filled states and at the Fermi level can be too high."], "values": {"filled_shells": {"Y 4d": {"electrons_per_atom": 2.5, "centre_eV": -2.96, "lower_mark_eV": -7.1, "upper_mark_eV": -0.7}, "Co 3d": {"electrons_per_atom": 8.0, "centre_eV": -1.83, "lower_mark_eV": -3.4, "upper_mark_eV": -0.8}, "Ga 4s": {"electrons_per_atom": 1.1, "centre_eV": -6.61, "lower_mark_eV": -9.8, "upper_mark_eV": -3.0}, "Ga 4p": {"electrons_per_atom": 2.0, "centre_eV": -3.68, "lower_mark_eV": -8.4, "upper_mark_eV": -1.0}}, "states_at_the_fermi_level_per_eV_per_atom": 0.26, "mean_states_per_eV_per_atom_in_ranges_from_the_fermi_level": {"−1.5 to 0 eV": 0.59, "−0.3 to 0 eV": 0.28, "0 to 0.3 eV": 0.24, "0 to 1.5 eV": 0.38}, "shares_at_the_fermi_level_percent": {"Ga 4p": 45, "Co 3d": 28, "Y 4d": 16, "Ga 4s": 9, "the rest": 3}, "states_at_the_fermi_level_per_eV_per_atom_of_its_element": {"Y 4d": 0.3, "Co 3d": 0.51, "Ga 4s": 0.032, "Ga 4p": 0.16}}, "structure": {"cell": {"a": 4.186, "c": 6.762}, "sites": [["Y", "1a", 0, 0, 0], ["Co", "1b", 0, 0, 0.5], ["Ga", "1c", 0.5, 0.5, 0], ["Ga", "4i", 0, 0.5, 0.3123]], "relaxed_in": "r²SCAN", "starting_structure": "a calculated one from the Materials Project"}, "ground_state": {"method": "r²SCAN", "program": "our DFT code", "energy_above_hull_meV_per_atom": 0, "magnetic_order": "none"}, "notes_on_the_results": {"notes": ["Within 1.5 eV of the Fermi level the density of states, per eV and atom and averaged over about 0.1 eV, is highest (1.28) at −1.35 eV. It stays above half of that from −1.68 to −1.12 eV. Within 1.5 eV of the Fermi level it is lowest (0.24) at +0.15 eV."]}, "run_times": {"this_property": ["Our DFT code, r²SCAN single point with density of states (7 atoms, 486 k-points, 2,560-point k-mesh for the density of states): 22 s on 4 vCPUs (AMD EPYC)."]}}